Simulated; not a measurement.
{"material": "amorphous SiO₂/largely crystalline HfO₂ with an oxide layer of 75% Dy and 25% Ca", "family": "dipole layers between amorphous silica and largely crystalline hafnia", "design": {"dopant": "Ca", "codopant": "Dy", "share": 75}, "added_cations_1e14_per_cm2": {"Ca": 1.81, "Dy": 5.44}, "method": "Learned potentials made this structure. NEP89 quenched the two films, and PET-MAD relaxed them, and then, with every mass set to 25 u, melted the middle of the stack at 5000 K, held it at 3200 K for 4.5 ps, cooled it to 1400 K in 9 ps and then to 100 K, and relaxed it. r²SCAN in our DFT code at 500 eV (PAW, Γ point, dipole correction) then relaxed it for up to 12 steps, towards 0.12 eV/Å. Atoms tagged 0 stayed where the potentials put them, and those tagged 2 moved as one body. The undoped stacks' and crystalline oxides' values were calculated beforehand in our DFT code, with the same PAW files. A threshold shift is the vacuum step of a blank, which is the same stack with a layer of HfO₂, less this stack's. The learned potential is poor for open 4f shells, so it melted Y in place of Dy, and only the DFT relaxation tells the two apart. There Dy is trivalent, with its 4f electrons held in the core, so their levels are left out of the gap.", "check_against_measurements": "This method missed its check: for six elements, differences between mean shifts were 0.32 V off, where 0.25 was allowed and predicting no change gives 0.44. That supports a large change's direction, and not its size. The other quantities are unchecked. No measured shift was compared for Ca. Measured with Dy alone, in other stacks: about −0.25 V from a 1 nm cap, of which an unknown share reached the interface (Van Elshocht et al., Journal of Vacuum Science and Technology B 27, 209, 2009).", "limits": "There is no silicon channel, gate metal or fixed charge, and the layer was put at the interface by hand. The potentials have no explicit long-range electrostatics. PET-MAD's energies favour large dipoles more than r²SCAN's do, so it probably exaggerates differences between layers. The slab's free faces can set its gap. The melt's height is fixed by an assumed volume for each oxide, which the added thickness mostly repeats.", "note": "This is one small glass. Its step scatters from glass to glass by 0.6 to 1.2 V, depending on the layer, so only the mean of many is a prediction. A state's shares are as our DFT code divides it among the atoms, and another division would give other shares.", "caution": "Some of these results are doubtful; see the notes after them.", "zero_of_the_shifts": "The blank only adds HfO₂ to HfO₂, which should shift nothing, yet its vacuum step lies 0.26 ± 0.05 V from that of the stack with no layer, for an unknown cause. So the zero of these shifts is unsure by about that much, and those from the blank were mostly more negative than the measured ones.", "threshold_shift_of_all_cells_V": {"mean": -0.595, "standard_error": 0.078, "cells": 128, "mean_from_the_stack_with_no_layer": -0.33}, "r2SCAN": {"vacuum_step_hafnia_less_silica_eV": -1.044, "slab_gap_eV": 4.062, "highest_filled_state_shares": {"O": 0.95, "Si": 0.0, "Hf": 0.02, "Dy": 0.02, "Ca": 0.0}, "lowest_empty_state_shares": {"O": 0.4, "Si": 0.0, "Hf": 0.6, "Dy": 0.0, "Ca": 0.0}, "threshold_shift_V": -0.852, "largest_force_left_eV_per_angstrom": 0.067, "dopants": {"Ca": {"effective_coordination_number": 5.13, "oxygen_bond_angstrom": 2.43, "share_of_its_oxygens_on_Si": 0.91, "share_of_its_oxygens_on_Hf": 0.09}, "Dy": {"effective_coordination_number": 5.65, "oxygen_bond_angstrom": 2.285, "share_of_its_oxygens_on_Si": 0.41, "share_of_its_oxygens_on_Hf": 0.59}}, "Si_O_Si_bridges": 42, "oxygens_on_one_Si": 12, "O_O_bonds": 0}, "structure_from_the_learned_potentials": {"cell_angstrom": [10.5, 10.5, 29.0], "elements": "O O O O Si Si O Si Si Si Si O O Si O O O O Si O O O Si O O O Si Si O Si Si Si Si O O O O Si O O O Si O Si O O O O Si O O O O O O Si Si O Si O O O O O Si O O O O Si O O Hf O O O O O O O O O O O O O O Hf O Hf O Hf O O Hf O O O O O Hf Hf O Hf O O O O O Hf O Hf Hf Hf O Hf O Hf O Hf O O O O O O Hf Hf Hf O Hf O O O Hf Hf Hf O O O O Hf Hf O O O Dy Dy Ca O O Ca Dy Dy O O O Dy O O O Dy O", "tags": "1110011010111111010010010010010001010111011110111000001101001110101001011121111211222112221122121211212122222221122212121212111222121121211211121111111111111111111", "positions_angstrom": [[0.12, 4.407, 13.829], [5.73, 3.304, 16.64], [7.998, 8.187, 12.43], [1.158, 9.436, 7.292], [10.282, 9.322, 8.098], [7.449, 6.624, 12.313], [2.103, 1.778, 12.776], [3.871, 9.848, 6.606], [9.16, 4.277, 13.153], [7.702, 5.45, 6.558], [3.74, 0.246, 9.494], [4.179, 7.09, 10.82], [1.227, 5.934, 11.019], [6.23, 6.888, 15.159], [4.307, 8.76, 12.979], [9.078, 2.93, 12.245], [6.388, 6.367, 6.359], [0.187, 1.478, 10.755], [8.786, 3.986, 8.951], [4.925, 8.612, 6.436], [10.258, 4.434, 9.425], [4.45, 1.598, 8.928], [5.206, 7.167, 7.119], [9.85, 10.026, 12.266], [5.641, 7.363, 8.684], [8.546, 9.056, 5.518], [3.761, 8.507, 11.512], [4.771, 2.083, 7.415], [7.656, 3.997, 5.823], [1.258, 4.714, 9.965], [1.164, 9.407, 5.68], [3.706, 4.853, 8.015], [9.131, 0.048, 5.921], [4.798, 5.006, 9.265], [3.899, 6.18, 7.079], [7.812, 3.407, 10.119], [9.299, 10.493, 7.551], [7.875, 2.311, 11.336], [7.065, 0.305, 14.728], [2.373, 6.551, 13.31], [9.624, 7.906, 7.638], [9.757, 0.172, 10.802], [2.131, 8.437, 11.437], [9.45, 8.711, 13.132], [4.46, 9.77, 10.614], [0.422, 7.996, 5.272], [2.488, 0.841, 10.273], [6.63, 6.353, 10.934], [5.347, 6.401, 9.95], [3.931, 3.467, 7.183], [6.352, 2.299, 7.282], [4.395, 0.877, 6.371], [0.125, 0.099, 5.215], [2.744, 9.601, 5.422], [9.361, 9.086, 14.659], [1.676, 1.848, 11.237], [9.46, 7.758, 6.002], [0.021, 7.563, 12.755], [7.792, 2.586, 6.629], [8.871, 6.288, 5.782], [6.603, 2.014, 12.282], [8.247, 0.81, 10.694], [8.219, 0.61, 18.24], [8.246, 1.367, 5.639], [5.817, 10.113, 15.549], [8.867, 2.793, 7.84], [1.858, 3.457, 10.844], [2.251, 5.004, 8.713], [7.91, 5.144, 8.163], [1.429, 7.119, 12.132], [3.472, 9.816, 8.194], [10.233, 9.558, 9.699], [4.021, 4.268, 16.041], [4.443, 3.692, 14.214], [1.486, 9.49, 23.782], [5.606, 9.641, 19.87], [2.072, 9.425, 15.953], [0.397, 0.535, 17.789], [6.055, 7.461, 18.678], [6.728, 5.992, 23.785], [0.584, 5.919, 19.833], [4.834, 6.192, 15.585], [1.8, 7.74, 21.966], [9.543, 9.495, 23.733], [9.54, 5.999, 23.74], [0.445, 9.489, 19.745], [0.371, 2.441, 19.737], [5.58, 0.742, 23.354], [4.33, 4.25, 21.772], [8.172, 5.996, 22.263], [3.072, 9.439, 20.088], [4.355, 7.861, 19.651], [4.33, 0.742, 21.768], [7.056, 4.244, 21.97], [7.479, 6.112, 18.171], [7.055, 0.744, 21.969], [3.463, 5.991, 20.018], [4.286, 6.002, 23.731], [8.506, 6.012, 20.039], [6.526, 6.453, 13.621], [5.584, 4.244, 23.357], [4.316, 0.693, 19.659], [7.054, 7.744, 21.972], [4.548, 4.045, 19.695], [1.803, 0.742, 21.965], [9.582, 0.744, 21.779], [9.542, 2.494, 23.734], [6.729, 9.494, 23.785], [1.801, 4.246, 21.96], [2.918, 9.492, 22.249], [4.287, 9.495, 23.722], [9.765, 0.704, 19.603], [1.797, 9.441, 18.017], [0.338, 0.742, 23.36], [9.582, 4.246, 21.78], [5.58, 7.743, 23.358], [5.589, 2.191, 19.247], [0.338, 4.243, 23.361], [8.566, 7.917, 18.168], [0.336, 7.741, 23.364], [0.173, 1.681, 15.3], [1.484, 5.989, 23.784], [8.436, 9.486, 20.214], [1.485, 2.496, 23.777], [6.23, 4.676, 18.906], [3.363, 4.258, 18.131], [7.224, 2.742, 18.075], [2.921, 5.994, 22.252], [8.17, 9.494, 22.262], [4.288, 2.495, 23.721], [9.871, 4.223, 19.6], [6.729, 2.494, 23.781], [8.156, 2.28, 16.319], [3.247, 7.789, 17.991], [8.172, 2.494, 22.26], [9.97, 7.702, 19.656], [2.919, 2.495, 22.247], [3.189, 2.456, 20.131], [8.349, 2.62, 19.987], [9.583, 7.741, 21.779], [0.64, 4.309, 17.824], [1.953, 5.987, 18.156], [7.144, 9.337, 18.635], [4.33, 7.742, 21.769], [8.152, 4.05, 14.402], [8.663, 5.568, 12.29], [3.171, 7.631, 15.098], [9.222, 0.322, 16.008], [6.14, 10.218, 12.579], [3.14, 0.571, 18.059], [5.772, 8.486, 15.186], [2.329, 4.186, 13.233], [6.454, 2.633, 14.589], [2.323, 0.972, 14.885], [0.724, 7.633, 17.969], [8.603, 4.336, 17.903], [2.563, 2.817, 15.995], [1.896, 2.428, 18.123], [4.558, 0.416, 14.936], [7.362, 6.45, 16.192], [6.041, 10.159, 17.138], [9.902, 3.639, 15.875], [2.402, 5.793, 16.175]]}, "structure_after_r2SCAN": {"cell_angstrom": [10.5, 10.5, 29.0], "elements": "O O O O Si Si O Si Si Si Si O O Si O O O O Si O O O Si O O O Si Si O Si Si Si Si O O O O Si O O O Si O Si O O O O Si O O O O O O Si Si O Si O O O O O Si O O O O Si O O Hf O O O O O O O O O O O O O O Hf O Hf O Hf O O Hf O O O O O Hf Hf O Hf O O O O O Hf O Hf Hf Hf O Hf O Hf O Hf O O O O O O Hf Hf Hf O Hf O O O Hf Hf Hf O O O O Hf Hf O O O Dy Dy Ca O O Ca Dy Dy O O O Dy O O O Dy O", "tags": "1110011010111111010010010010010001010111011110111000001101001110101001011121111211222112221122121211212122222221122212121212111222121121211211121111111111111111111", "positions_angstrom": [[0.098, 4.334, 13.716], [5.734, 3.159, 16.481], [8.025, 8.146, 12.265], [1.158, 9.436, 7.292], [10.282, 9.322, 8.098], [7.476, 6.585, 12.203], [2.081, 1.742, 12.7], [3.871, 9.848, 6.606], [9.132, 4.226, 13.058], [7.702, 5.45, 6.558], [3.744, 0.243, 9.484], [4.187, 7.07, 10.794], [1.241, 5.945, 10.969], [6.246, 6.803, 15.045], [4.377, 8.723, 12.936], [9.041, 2.857, 12.18], [6.388, 6.367, 6.359], [0.161, 1.463, 10.69], [8.786, 3.986, 8.951], [4.925, 8.612, 6.436], [10.249, 4.441, 9.421], [4.45, 1.598, 8.928], [5.206, 7.167, 7.119], [9.839, 10.019, 12.249], [5.641, 7.363, 8.684], [8.546, 9.056, 5.518], [3.787, 8.488, 11.489], [4.771, 2.083, 7.415], [7.656, 3.997, 5.823], [1.253, 4.712, 9.947], [1.164, 9.407, 5.68], [3.706, 4.853, 8.015], [9.131, 0.048, 5.921], [4.803, 4.981, 9.248], [3.899, 6.18, 7.079], [7.783, 3.384, 10.078], [9.299, 10.493, 7.551], [7.843, 2.259, 11.257], [7.032, 0.174, 14.557], [2.399, 6.511, 13.255], [9.624, 7.906, 7.638], [9.749, 0.149, 10.774], [2.157, 8.441, 11.432], [9.44, 8.652, 13.041], [4.469, 9.763, 10.591], [0.422, 7.996, 5.272], [2.463, 0.818, 10.219], [6.654, 6.285, 10.845], [5.344, 6.375, 9.922], [3.931, 3.467, 7.183], [6.352, 2.299, 7.282], [4.395, 0.877, 6.371], [0.125, 0.099, 5.215], [2.744, 9.601, 5.422], [9.29, 8.937, 14.577], [1.652, 1.831, 11.17], [9.46, 7.758, 6.002], [0.035, 7.536, 12.675], [7.792, 2.586, 6.629], [8.871, 6.288, 5.782], [6.558, 1.943, 12.167], [8.233, 0.756, 10.63], [8.259, 0.47, 18.034], [8.246, 1.367, 5.639], [5.787, 10.033, 15.421], [8.867, 2.793, 7.84], [1.837, 3.438, 10.801], [2.251, 5.004, 8.713], [7.91, 5.144, 8.163], [1.46, 7.104, 12.097], [3.472, 9.816, 8.194], [10.235, 9.522, 9.698], [4.054, 4.139, 15.873], [4.479, 3.586, 14.049], [1.514, 9.344, 23.548], [5.634, 9.483, 19.667], [2.041, 9.316, 15.777], [0.43, 0.423, 17.599], [6.08, 7.329, 18.44], [6.757, 5.845, 23.551], [0.606, 5.778, 19.636], [4.891, 6.041, 15.476], [1.829, 7.593, 21.731], [9.572, 9.348, 23.498], [9.568, 5.853, 23.506], [0.469, 9.359, 19.541], [0.392, 2.315, 19.535], [5.609, 0.596, 23.119], [4.359, 4.103, 21.538], [8.201, 5.849, 22.029], [3.096, 9.295, 19.84], [4.379, 7.722, 19.405], [4.359, 0.596, 21.533], [7.084, 4.098, 21.735], [7.505, 5.972, 17.967], [7.084, 0.597, 21.735], [3.478, 5.86, 19.777], [4.315, 5.856, 23.496], [8.53, 5.876, 19.816], [6.525, 6.453, 13.487], [5.613, 4.097, 23.123], [4.359, 0.547, 19.414], [7.083, 7.597, 21.737], [4.578, 3.889, 19.478], [1.832, 0.596, 21.731], [9.611, 0.597, 21.545], [9.571, 2.347, 23.5], [6.758, 9.347, 23.551], [1.829, 4.1, 21.725], [2.947, 9.345, 22.015], [4.316, 9.348, 23.488], [9.794, 0.576, 19.39], [1.82, 9.32, 17.834], [0.366, 0.595, 23.126], [9.61, 4.1, 21.546], [5.608, 7.596, 23.123], [5.622, 2.057, 19.056], [0.367, 4.096, 23.126], [8.598, 7.784, 17.958], [0.364, 7.594, 23.129], [0.164, 1.561, 15.137], [1.513, 5.842, 23.549], [8.461, 9.346, 19.987], [1.514, 2.349, 23.542], [6.253, 4.548, 18.706], [3.379, 4.106, 17.936], [7.246, 2.598, 17.876], [2.949, 5.847, 22.018], [8.199, 9.347, 22.027], [4.316, 2.348, 23.487], [9.892, 4.09, 19.389], [6.758, 2.347, 23.547], [8.151, 2.15, 16.112], [3.299, 7.669, 17.715], [8.201, 2.347, 22.025], [9.997, 7.568, 19.437], [2.948, 2.348, 22.013], [3.214, 2.294, 19.895], [8.372, 2.478, 19.77], [9.611, 7.594, 21.545], [0.66, 4.181, 17.63], [1.978, 5.834, 17.966], [7.17, 9.199, 18.427], [4.358, 7.596, 21.535], [8.117, 4.003, 14.292], [8.685, 5.524, 12.186], [3.224, 7.544, 15.063], [9.222, 0.209, 15.857], [6.231, 10.133, 12.409], [3.169, 0.441, 17.827], [5.72, 8.377, 15.178], [2.328, 4.128, 13.205], [6.46, 2.515, 14.441], [2.317, 0.856, 14.742], [0.774, 7.495, 17.786], [8.624, 4.194, 17.688], [2.543, 2.733, 15.789], [1.914, 2.291, 17.927], [4.53, 0.351, 14.847], [7.434, 6.356, 16.001], [6.043, 10.149, 17.009], [9.913, 3.515, 15.716], [2.433, 5.648, 15.994]]}, "notes_on_the_results": {"known_limit": "Where our DFT code holds a lanthanide's 4f shell in the core, it uses pslibrary's PAW files with an added f projector. That projector was set by agreement with VASP, so a repeat in VASP isn't wholly independent. "}, "run_times": ["melt and quench of 2 cells with the learned potential PET-MAD, 64 runs (163 atoms): 2,611 to 8,496 s each on 4 vCPUs (AMD EPYC, Intel Xeon).", "r²SCAN relaxation in our DFT code, 128 runs (163 atoms): 133 to 1,072 s each on 16 vCPUs (AMD EPYC, Intel Xeon).", "HSE06 single point in our DFT code, 4 runs (163 atoms): 507 to 1,267 s each on 16 vCPUs (AMD EPYC, Intel Xeon)."]}